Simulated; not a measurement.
{"property": "formation energy and charge levels of a defect in a 2D semiconductor or insulator", "host": "monolayer MoS₂ (2H) under 2% biaxial compression", "formula": "MoS2", "defect": "As on a site of S", "symbol": "As_S", "series": ["Atoms on a site of S, in monolayer MoS₂ under 2% biaxial compression, with what is put in changing", "As_S in monolayer MoS₂, with the biaxial strain changing"], "method": "Plane-wave PAW DFT in our DFT code, on a free-standing monolayer that repeats only in its plane, with no symmetry and no vibrations. r²SCAN+rVV10 made 53 rough relaxations in a cell of 48 sites at one k-point, from different sites, remade bonds, random moves and net spins, and from the lowest neutral shapes among 120 relaxations in a learned potential. The search had no starts from the learned potential PET-MAD. In 3,051 other cases its starts gave a neutral form over 0.1 eV (4% of a typical gap) below the other first starts' in 1.0%, and such a form of another defect in 2.4%. That test covered only neutral states. r²SCAN+rVV10 relaxed the lowest few at each charge in the main cell of 108 sites at Γ, and HSE06, which has no dispersion here, relaxed the lowest few of those, and each charge's shape at the next. r²SCAN+rVV10 also tried HSE06's lowest. rev-vdW-DF2 relaxed only r²SCAN+rVV10's lowest, or failing that HSE06's. Each of these three functionals has its own lattice, which is strained and held. Forces were brought under 0.025 eV/Å. The charges from −2 to +2 were tried. The screened hybrid is a single point on HSE06's structure. It is r²SCAN with a share of exact exchange that follows the sheet's calculated screening, from 6% at short range to 100% at long range. Spin–orbit coupling is only in the values that name it, which are single points with any moment along the normal. Each listed charge's lowest state in the main cell was tested by our DFT code's search for lower electronic states. A charged cell is corrected to a lone defect by our own form of the dielectric-slab correction (after Komsa and others, Phys. Rev. X 4, 031044), with r²SCAN+rVV10's static polarisabilities and the far atoms' potentials.", "lab_check_and_known_error": "This kind missed its lab check for levels, sites and ionisation energies, and passed it for the type of doping. The levels were measured by tunnelling in Mo and W dichalcogenides on substrates, while these sheets are free, and are themselves uncertain by 0.1 to 0.35 eV. With spin–orbit shifts added, HSE06's one-electron levels missed 21 measured depths by 0.30 eV on average (14% of the gap, against a mark of 10%), mostly by being shallower, and ordered 87% of clearly different pairs rightly. Its charge transition levels missed 12 by 0.29 eV (15%), the screened hybrid's by 0.27 (14%), and both ordered only 55% rightly. HSE06 had the measured type of doping in 24 of 26 cases, and the site, shape or spin in 10 of 14, some of them measured on thicker crystals, and two hosts' ionisation energies missed by 3% on average. Before doubtful measurements were set aside those were 25 of 29, 10 of 15 and, for three hosts, 6%. No formation energy was checked against a measurement. In r²SCAN+rVV10, and mostly in Mo and W dichalcogenides, a cell about twice as large moved formation energies and levels by 0.02 eV on average (under 1% of the mean energy or gap), though a shallow carrier's can move by 0.2. In that functional VASP repeated 49 formation energies to 0.02 eV on average (0.7% of their mean size), and 99 levels to under 0.01 eV (0.3% of the gap). In 59 cases from across this kind, a search with three times the starts found an HSE06 state that was over 0.1 eV lower (4% of a typical gap) at 10 of 195 charges, by up to 0.85 eV, though at none in a Mo or W dichalcogenide.", "definitions": "A defect counts as named while its guests stay near their sites and no other atom leaves its own by most of a bond. Other defects of the same atoms, such as swaps, weren't searched in full. Charge transition levels are thermodynamic, between the lowest shapes and spins found at each charge, and include the weakly screened energy of charging a sheet in vacuum. Of the band gaps, only the screened hybrid's and G₀W₀'s have that energy too, so a level just beyond another method's edge (a negative depth) can be inside a free sheet's gap. The screened hybrid's depths can be a few tenths of an eV too large, as its gap is mostly wider than G₀W₀'s and lacks spin–orbit coupling. A substrate or a dielectric would narrow the gap, and make donors and acceptors shallower. A carrier spreads over the cell if its mean weight on the outer half of the atoms is over 60% of that on all. A charge that is only such a carrier isn't counted, and a method that doesn't hold a charge has no value for its levels. A defect that is positive at mid-gap acts as a donor, and one that is negative as an acceptor, while a neutral one may still be a deep trap. There two charges are given where a level lies within 0.1 eV, and a neutral defect's spread carrier counts as given up. The screening length is 2π times the in-plane polarisability. One-electron levels are Kohn–Sham eigenvalues above that method's valence band, aligned by the far atoms with no charge correction. They're among the ten bands on either side of the last filled one, less those that spread over the cell. Without spin or spin–orbit coupling each holds two electrons. HSE06's solid reservoirs have r²SCAN+rVV10's cells, which are scaled to its own minimum unless they hold layers, chains or molecules. In a limit that is rich in one of the host's elements, the monolayer sets the other's, and no further compound is considered. A method in which the monolayer is unstable against its elements has no such limits. Heights count from the bent sheet, and nearest atoms are in Å from the defect's middle, with z along the normal. Moments are Hirshfeld's. A small v is a vacancy.", "notes": ["As_S(+1) ended with other moments in r²SCAN+rVV10 with spin–orbit coupling than it started with.", "At the charge +2, HSE06 didn't hold a further hole at the defect.", "At the charge -2, r²SCAN+rVV10 didn't hold a further electron at the defect."], "host_values": {"lattice_constants_Å": {"HSE06": [3.087], "r²SCAN+rVV10": [3.109], "rev-vdW-DF2": [3.107]}, "bonds_in_HSE06_Å": {"Mo–S": [2.37]}, "band_gap_eV": {"HSE06": 2.5, "screened hybrid": 3.01, "r²SCAN+rVV10": 2.03, "rev-vdW-DF2": 1.81, "r²SCAN+rVV10 with spin–orbit coupling": 1.92}, "valence_band_from_the_vacuum_eV": {"HSE06": -6.28, "screened hybrid": -6.58, "r²SCAN+rVV10": -6.1, "rev-vdW-DF2": -6.07, "r²SCAN+rVV10 with spin–orbit coupling": -6.03}, "static_screening_length_in_r²SCAN+rVV10_Å": 41.1, "formation_energy_eV_per_formula_unit": {"HSE06": -2.88, "r²SCAN+rVV10": -2.73, "rev-vdW-DF2": -2.64}}, "formation_energy_when_neutral_eV": {"from solid As (R-3m) and α-S": {"HSE06": 2.23, "r²SCAN+rVV10": 2.26, "rev-vdW-DF2": 2.16}, "on the two limits": "They are lower bounds, since a guest's own compounds with the host's elements may form first, which can raise them by several eV.", "Mo-rich, with As from solid As (R-3m)": {"HSE06": 0.79, "r²SCAN+rVV10": 0.89, "rev-vdW-DF2": 0.84}, "S-rich, with As from solid As (R-3m)": {"HSE06": 2.23, "r²SCAN+rVV10": 2.26, "rev-vdW-DF2": 2.16}}, "charge_with_the_Fermi_level_at_mid_gap": {"HSE06": "-1", "screened hybrid": "-1", "r²SCAN+rVV10": "-1", "rev-vdW-DF2": "-1"}, "charges_stable_within_the_gap": {"HSE06": [0, -1], "screened hybrid": [1, 0, -1]}, "charge_transition_levels": [{"transition": "(+1/0)", "from_the_vacuum_eV": {"HSE06": -6.45, "screened hybrid": -6.43, "r²SCAN+rVV10": -6.37, "rev-vdW-DF2": -6.33, "r²SCAN+rVV10 with spin–orbit coupling": -6.34}, "above_the_valence_band_eV": {"HSE06": -0.17, "screened hybrid": 0.15, "r²SCAN+rVV10": -0.26, "rev-vdW-DF2": -0.27, "r²SCAN+rVV10 with spin–orbit coupling": -0.31}, "below_the_conduction_band_eV": {"HSE06": 2.67, "screened hybrid": 2.87, "r²SCAN+rVV10": 2.29, "rev-vdW-DF2": 2.08, "r²SCAN+rVV10 with spin–orbit coupling": 2.23}}, {"transition": "(0/-1)", "from_the_vacuum_eV": {"HSE06": -5.54, "screened hybrid": -5.52, "r²SCAN+rVV10": -5.52, "rev-vdW-DF2": -5.5, "r²SCAN+rVV10 with spin–orbit coupling": -5.51}, "above_the_valence_band_eV": {"HSE06": 0.74, "screened hybrid": 1.05, "r²SCAN+rVV10": 0.58, "rev-vdW-DF2": 0.56, "r²SCAN+rVV10 with spin–orbit coupling": 0.52}, "below_the_conduction_band_eV": {"HSE06": 1.76, "screened hybrid": 1.96, "r²SCAN+rVV10": 1.44, "rev-vdW-DF2": 1.25, "r²SCAN+rVV10 with spin–orbit coupling": 1.4}}], "agreement_of_the_methods": "HSE06, r²SCAN+rVV10 and rev-vdW-DF2 agree on the sign of the formation energy from the elements, and span 0.10 eV, or 4% of the largest. HSE06, screened hybrid, r²SCAN+rVV10 and rev-vdW-DF2 agree on its charge at mid-gap. From the vacuum, the 4 functionals' (+1/0) levels span 0.12 eV, or 5% of HSE06's gap. From the vacuum, the 4 functionals' (0/-1) levels span 0.04 eV, or 2% of HSE06's gap.", "states": [{"charge": 1, "method": "HSE06", "net_spin_μB": 2, "structure": "One As lies 0.33 Å outwards from a site of S, with 3 Mo at 2.60 Å.", "largest_moments_μB": ["As 0.37", "Mo 0.21", "Mo 0.21", "Mo 0.21", "Mo 0.08", "Mo 0.08", "Mo 0.08"], "Bader_charges_e": ["As -0.03"], "one_electron_levels_in_the_gap_eV": {"HSE06": ["0.43 (×2): down, empty, 53% on Mo, 30% on S, 17% on As"], "r²SCAN+rVV10 with spin–orbit coupling": ["0.08 (×2): empty"]}, "charge_correction_eV": 0.78, "nearest_atoms": ["As 0.00 0.00 1.87", "Mo 0.00 -1.75 -0.05", "Mo -1.52 0.87 -0.05", "Mo 1.51 0.87 -0.05", "S 1.53 -2.65 1.54", "S -1.53 2.65 1.54", "S 3.06 0.00 1.54", "S 1.53 2.65 1.54", "S -3.06 0.00 1.54", "S -1.53 -2.65 1.54", "S 0.00 0.00 -1.63"], "next_states_found": [{"higher_by_eV": {"HSE06": 0.06}, "net_spin_μB": 0, "structure": "One As lies 0.32 Å outwards from a site of S, with 3 Mo at 2.58 (×2) and 2.60 Å. Its moments are opposed (a broken-symmetry state), so this isn't a true gap between multiplets."}]}, {"charge": 0, "method": "HSE06", "net_spin_μB": 1, "structure": "One As lies 0.27 Å outwards from a site of S, with 3 Mo at 2.54 and 2.58 (×2) Å.", "largest_moments_μB": ["Mo 0.23", "As 0.20", "Mo 0.18", "Mo 0.06"], "Bader_charges_e": ["As -0.13"], "one_electron_levels_in_the_gap_eV": {"HSE06": ["0.62: down, empty, 51% on Mo, 29% on S, 19% on As"], "r²SCAN+rVV10 with spin–orbit coupling": ["0.20: empty"]}, "nearest_atoms": ["As 0.00 0.00 1.83", "Mo 1.51 0.89 0.00", "Mo -0.07 -1.78 -0.03", "Mo -1.58 0.84 -0.04", "S -1.55 2.62 1.55", "S 1.49 -2.65 1.55", "S 3.06 0.00 1.57", "S -3.11 -0.03 1.55", "S 1.52 2.67 1.57", "S -1.59 -2.68 1.56", "S -0.02 -0.01 -1.58"]}, {"charge": -1, "method": "HSE06", "net_spin_μB": 0, "structure": "One As lies 0.21 Å outwards from a site of S, with 3 Mo at 2.53 Å.", "Bader_charges_e": ["As -0.23"], "one_electron_levels_in_the_gap_eV": {"HSE06": ["0.18 (×2): filled, 64% on Mo, 27% on S, 9% on As"], "r²SCAN+rVV10 with spin–orbit coupling": ["0.08 (×2): filled", "0.18 (×2): filled"]}, "charge_correction_eV": 0.8, "nearest_atoms": ["As 0.00 0.00 1.78", "Mo 0.00 -1.79 -0.01", "Mo 1.55 0.90 -0.01", "Mo -1.55 0.90 -0.01", "S 1.54 -2.67 1.57", "S 3.08 0.00 1.57", "S 1.54 2.67 1.57", "S -3.08 0.00 1.57", "S -1.54 -2.67 1.57", "S -1.54 2.67 1.57", "S 0.00 0.00 -1.55"]}], "run_times": ["r²SCAN+rVV10 single point in our DFT code (48 atoms): 12 s on 4 vCPUs (AMD EPYC).", "r²SCAN+rVV10 rough relaxations of the search, up to eight in turn, in our DFT code, 15 runs (48 atoms): 19 to 1,408 s each on 4 vCPUs (AMD EPYC, AMD EPYC 9755).", "relaxations with a learned potential, and not DFT (48 atoms): 5 s on one shared H100.", "r²SCAN+rVV10 single point in our DFT code, 5 runs (108 atoms): 25 to 87 s each on 16 vCPUs (AMD EPYC, AMD EPYC 9755, Intel Xeon 6975P-C).", "r²SCAN+rVV10 relaxation in our DFT code, 6 runs (108 atoms): 32 to 189 s each on 16 vCPUs (AMD EPYC, AMD EPYC 9755).", "HSE06 single point in our DFT code (108 atoms): 11 s on one H200.", "HSE06 relaxation in our DFT code, 4 runs (108 atoms): 13 to 18 s each on one H200.", "HSE06 relaxation in our DFT code (108 atoms): 15 s on one H100.", "HSE06 search for a lower electronic state in our DFT code, 3 runs (108 atoms): 35 to 44 s each on one H100.", "r²SCAN+rVV10 search for a lower electronic state in our DFT code, 4 runs (108 atoms): 367 to 1,677 s each on 16 vCPUs (AMD EPYC 9755, Intel Xeon 6975P-C).", "screened hybrid single point in our DFT code (108 atoms): 22 s on one H200.", "screened hybrid single point with a search for a lower electronic state in our DFT code, 3 runs (108 atoms): 31 to 90 s each on one H100.", "rev-vdW-DF2 single point in our DFT code (108 atoms): 20 s on 16 vCPUs (AMD EPYC).", "rev-vdW-DF2 relaxation with a search for a lower electronic state in our DFT code, 3 runs (108 atoms): 84 to 238 s each on 16 vCPUs (AMD EPYC 9755).", "r²SCAN+rVV10 spin–orbit single point in our DFT code (108 atoms): 13 s on one H200.", "r²SCAN+rVV10 spin–orbit single point with a search for a lower electronic state in our DFT code, 3 runs (108 atoms): 18 to 70 s each on one H100."]}